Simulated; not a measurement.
{"formula": "GeSe", "space_group": "Pnma", "property": "the electronic and static permittivities, Born charges and optical vibrations at Γ", "method": {"name": "the dielectric response, starting from the crystal as relaxed in r²SCANh", "program": "our DFT code", "run_in": "r²SCANh", "by_quantity": ["birefringence: r²SCANh, of the electrons alone, at long wavelengths; in size", "refractive index: r²SCANh, of the electrons alone, at long wavelengths"], "in_general": "Perturbation theory gives the electronic permittivity and, except in most magnets, the Born charges. Where it can't take the ground state's functional, another stands in. Harmonic vibrations give the ions' part. Against measurements, r²SCAN's electronic permittivity was typically 5% off (HSE06's 2%), at worst 31% high or 66% low, and the top frequency 3%. Across 120 crystals, r²SCAN's static permittivity was typically 4% off below 20, and 21% above. Our DFT code gives the electrons' response and force constants. A repeat uses VASP. Our own scripts take slopes where runs give only forces or Berry phases, impose symmetry and sum rules, find the modes, and apply Gonze and Lee's formulas.", "caveats": ["Our DFT code calculated the response to a field and the vibrations at Γ by perturbation theory in r²SCANh, for the relaxed crystal. The force constants come from a coarser k-mesh than usual, and are corrected by the change that r²SCAN shows between the two. The field's k-mesh was a little too coarse. So the response is corrected by two thirds of the change that r²SCAN shows from that mesh to a converged one, since HSE06's electronic permittivity changed by about that share in our tests."]}, "structure": {"cell": {"a": 11.236, "b": 3.788, "c": 4.642}, "sites": [["Ge", "4c", 0.1299, 0.25, 0.1163], ["Se", "4c", 0.3498, 0.25, 0.9824]], "relaxed_in": "r²SCANh", "starting_structure": "a measured one from the Crystallography Open Database"}, "values": {"electronic_permittivity": 10.43, "static_permittivity": 15.3, "refractive_index": 3.23, "birefringence": 0.336, "lowest_optical_vibration_at_Γ_in_cm⁻¹": 27, "highest_vibration_at_Γ_without_the_longitudinal_shift_in_cm⁻¹": 244, "highest_vibration_at_Γ_with_the_longitudinal_shift_in_cm⁻¹": 244}, "notes_on_the_results": {"notes": ["Our DFT code calculated the response to a field and the vibrations at Γ by perturbation theory in r²SCANh, for the relaxed crystal. The force constants come from a coarser k-mesh than usual, and are corrected by the change that r²SCAN shows between the two. The field's k-mesh was a little too coarse. So the response is corrected by two thirds of the change that r²SCAN shows from that mesh to a converged one, since HSE06's electronic permittivity changed by about that share in our tests. Uncorrected, its mean is 10.30.", "Electronic permittivity ε∞, with the ions held: 9.26 along a, 11.42 along b and 10.61 along c, with a mean of 10.43. Well below the gap and above the vibrations, the mean gives a refractive index of 3.230, and the birefringence is 0.336. Light that passes straight through the layers has indices of 3.257 and 3.379, which differ by 0.122.", "Born charges in e, as means over directions: Ge +2.37 (principal values +1.73, +2.55 and +2.82), Se −2.37 (principal values −2.99, −2.82 and −1.29).", "Static permittivity, with the ions free and the cell held: 12.1 along a, 18.8 along b and 15.1 along c, with a mean of 15.3. For a field straight across the layers it is 12.1. Of the 4.90 that the ions add to the mean, 2.46 comes from the vibration at 168 cm⁻¹ (kinetic energy 52% Ge and 48% Se), 0.98 from that at 207 cm⁻¹ (53% Ge and 47% Se) and 0.54 from that at 203 cm⁻¹ (50% Se and 50% Ge). The lowest vibration that adds 0.1 or more is at 79 cm⁻¹ (55% Se and 45% Ge), and adds 0.21. The polar vibrations' mean frequency, weighted by what each adds and taken over inverse squares, is 162 cm⁻¹.", "Optical vibrations at Γ, without the longitudinal shift, run from 27 to 244 cm⁻¹, and number 21. The lowest one's kinetic energy is 52% Se and 48% Ge, and the highest one's 52% Ge and 48% Se. With the field that a long polar wave brings, the polar vibrations reach 239 cm⁻¹ at most, so the highest frequency is still the 244 of one that isn't polar."]}, "run_times": {"this_calculation": ["Our DFT code, r²SCANh DFPT Γ-point phonons with their ground state (8 atoms, 36 k-points): 6.3 min on 16 vCPUs (Intel Xeon).", "Our DFT code, r²SCAN DFPT Γ-point phonons with their ground state, 2 runs (8 atoms): 33 s (36 k-points) and 2.4 min (120 k-points) on 16 vCPUs.", "Our DFT code, r²SCANh single point (8 atoms, 40 k-points): 43 s on 16 vCPUs (AMD EPYC).", "Our DFT code, r²SCANh DFPT permittivity and Born charges with their ground state (8 atoms, 40 k-points): 10 min on 16 vCPUs (AMD EPYC).", "Our DFT code, r²SCANh DFPT permittivity and Born charges with their ground state (8 atoms, 192 k-points): 12 min on 32 vCPUs (AMD EPYC).", "Our DFT code, r²SCAN DFPT permittivity and Born charges with their ground state (8 atoms, 40 k-points): 2.4 min on 4 vCPUs (Intel Xeon).", "Our DFT code, r²SCAN DFPT permittivity and Born charges with their ground state, 2 runs (8 atoms): 1.8 min (192 k-points) and 4.1 min (120 k-points, 288-point k-mesh for the field's response in a reduced basis, 1,440-point k-mesh for the sum of the electric susceptibility) on 16 vCPUs.", "Together these used 13 vCPU-hours."]}}